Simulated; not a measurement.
{"formula": "TiBr4", "space_group": "Pa-3", "property": "relaxed structure and ground state", "method": {"name": "revPBE", "program": "dft", "in_general": "The crystal is relaxed with density functional theory in a plane-wave PAW code, using revPBE, a GGA functional, with spin. DFT starts from a learned potential's guess (PET-MAD or PET-OMat) where that lies near the starting structure, and from the starting structure too where the guess goes far. A few collinear magnetic orders are tried wherever a moment survives, and the relaxation keeps the starting symmetry unless such an order lowers it. All this is at 0 K, for perfectly ordered crystals, without zero-point energy, spin–orbit coupling, a Hubbard U or long-range dispersion forces."}, "caution": "Some of these results are doubtful; see the notes after them.", "values": {"volume_Å3_per_atom": 77.66, "density_g_per_cm3": 1.57, "formation_energy_eV_per_atom": -1.308, "band_gap_eV": 2.94, "least_direct_gap_eV": 2.94, "magnetic_order": "none"}, "structure": {"cell": {"a": 14.591}, "sites": [["Ti", "8c", 0.1398, 0.1398, 0.1398], ["Br", "8c", 0.2327, 0.2327, 0.2327], ["Br", "24d", 0.036, 0.232, 0.0584]], "relaxed_in": "revPBE", "starting_structure": "a measured one from the Crystallography Open Database", "before_relaxation": {"space_group": "Pa-3", "cell": {"a": 11.258}, "sites": [["Ti", "8c", 0.1311, 0.1311, 0.1311], ["Br", "8c", 0.248, 0.248, 0.248], ["Br", "24d", 0.0094, 0.2482, 0.0165]]}}, "measured": ["Measured at an unlisted temperature: a = 11.258 Å (Zhurnal Neorganicheskoi Khimii 35, 882, 1990; COD 1535632). The relaxed volume is 117.7% larger. In the measured cell, the relaxed fractional coordinates put the farthest atom 0.59 Å from its measured place. One Ti atom's 4 nearest Br in the measured crystal lie at a mean of 2.29 Å, and in the relaxed one the same atoms lie at a mean of 2.35 Å. Either the calculation or the measurement may be at fault, since published coordinates are often much less sure than the cell."], "notes_on_the_results": {"notes": ["Relaxed TiBr₄: space group Pa-3, 40 atoms in the primitive cell, 77.66 Å³ per atom, 1.57 g/cm³", "Neighbours: Ti has 4 Br at 2.35 Å [TiBr₄ tetrahedron]. Br1 has 1 Ti at 2.35 Å. Br2 has 1 Ti at 2.35 Å.", "The strongest bonds, judged by their lengths, form separate TiBr₄ groups, and the shortest contact between those is Br–Br at 5.38 Å.", "DFT ends in this structure from a learned potential's guess, which lay near the starting structure.", "Formation energy: −1.308 eV per atom, from hcp Ti (space group P6_3/mmc) and solid Br₂ (space group Cmce).", "Magnetism: no moments survive from a start with parallel spins.", "Band gap (revPBE): 2.94 eV, direct, at Γ."], "on_the_method": {"caveats": ["Its layers, chains or molecules are all but unbound in this functional, so its volume probably depends on where the relaxation stopped."]}}, "run_times": {"this_calculation": ["The learned potential PET-MAD, first guess at the structure, which DFT may not use (40 atoms): 17 s on 4 vCPUs (AMD EPYC).", "revPBE single point (40 atoms, 2×2×2 k-mesh, spin-polarised): 24 s on 4 vCPUs (AMD EPYC).", "revPBE relaxation, 3 runs (40 atoms): from 5 s (4 k-points, 2 steps) to 34 s (2×2×2 k-mesh, 14 steps) on 16 vCPUs (AMD EPYC), summing to 47 s.", "revPBE single point with band energies, 2 runs (40 atoms, 4 k-points): 8 s (bands at 3 k-points) and 31 s (bands at 24 k-points) on 16 vCPUs (AMD EPYC).", "Together these used 26 vCPU-minutes."]}}